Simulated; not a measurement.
{"material": "monolayer phosphorene on Sc(10-10)", "family": "contacts to monolayer semiconductors", "design": {"channel": "phosphorene", "contact": "Sc", "face": "(10-10)"}, "system": "monolayer phosphorene on Sc(10-10)", "channel": "phosphorene", "contact": "Sc", "contact_structure": "hcp", "contact_face": "(10-10)", "method": "One unstrained sheet on a slab of the contact, relaxed in r²SCAN+rVV10 by our DFT code, with 0.1 eV of Gaussian smearing, from a structure that the learned potential PET-MAD had chosen and relaxed. The free sheet's HSE06 band edges, with spin–orbit shifts from r²SCAN in VASP, are placed by the electrostatic potential at the sheet's innermost atoms. The values are the cells' weighted mean.", "check_against_measurements": {"summary": "Against published spectra of 18 monolayers on clean conductors (such as those of Bruix et al.), hole barriers were 0.20 eV off (root mean square, and 0.64 at worst), and the change from one channel to another 0.13 eV off, while three monolayer transistors' electron barriers (Xing et al. and Liu et al.) were 0.16 to 0.63 eV under the calculated ones. The change from one contact to another is much less sure: in those spectra it was 0.23 eV off, no better than predicting no change (0.20), and in devices, mostly of thicker flakes that were calculated as one sheet, it was 0.34 eV off against 0.42, a gain that rests on one laboratory's series, with only 5 of 14 large calculated changes measured at half their size or more. One more measured contact gave no result, as its relaxation didn't settle. A later comparison, with one spectrum each of MoSSe, WSSe, PtTe₂, phosphorene, arsenene and PbI₂ (such as that of Sakano et al.), was worse: their hole barriers were 0.38 eV off (0.73 for phosphorene), and a change of channel 0.41 eV, against 0.73 for predicting none. Beyond those, only the dichalcogenides of Mo and W, PtSe₂, InSe and GaSe were compared. The other properties, the metallic compounds and most of the other contacts weren't.", "properties": {"electron barrier": {"bar": "missed, with an error of 0.23 eV in a change of contact in spectra, against 0.20 for predicting no change, though it met the bar in devices and, over all the spectra, for a change of channel", "least_change_taken_as_resolved": "0.45 eV"}, "hole barrier": {"bar": "missed, with an error of 0.23 eV in a change of contact in spectra, against 0.20 for predicting no change, though it met the bar in devices and, over all the spectra, for a change of channel", "least_change_taken_as_resolved": "0.45 eV"}}, "failed": {"a barrier's change between two contacts, against spectra": "an error in a change of 0.23 eV, against a bar of 0.40 and 0.20 for predicting no change, though it beat that against devices"}}, "limits": "This is an ideal, clean and static contact to an undoped sheet, unlike a metal that is evaporated straight onto one. The free sheet's edges are moved rigidly, which leaves out the contact's screening of the gap and the mixing of their states. Barriers read from transistors can be far lower. Only pure Fe, Co and Ni have spin, and no charge density wave is looked for, though a contact's free top layer can relax into one. The sheet can shift one thin slab's work function by up to about 0.3 eV.", "caution": "Some of these results are doubtful; see the notes after them.", "definitions": "The electron barrier is the sheet's conduction edge less the Fermi level, and the hole barrier the Fermi level less its valence edge. The spacing is between the two facing planes of atoms. The work of separation parts the two without letting either relax.", "free_sheet": {"structure": "black phosphorus", "lattice_A": [3.287, 4.587], "ionisation_energy_eV": 5.432, "electron_affinity_eV": 3.915}, "values": {"electron_barrier_eV": 1.054, "hole_barrier_eV": 0.464, "work_function_of_slab_underside_eV": 3.684, "vacuum_level_change_on_adding_sheet_eV": 1.107, "rigid_work_of_separation_J_per_m2": 5.556, "spacing_between_outer_planes_A": 1.382}, "cells": [{"contact_thickness": "6 planes", "contact_strains": [0.0114, -0.0075], "area_A2": 120.59, "weight": 0.5, "values": {"electron_barrier_eV": 0.99, "hole_barrier_eV": 0.527, "work_function_of_slab_underside_eV": 3.68, "vacuum_level_change_on_adding_sheet_eV": 1.001, "rigid_work_of_separation_J_per_m2": 6.391, "spacing_between_outer_planes_A": 1.145}, "largest_force_eV_per_A": 0.07, "structure_from_learned_potential": {"cell_A": [[-9.86, -4.587, 0.0], [6.573, -9.173, 0.0], [0.0, 0.0, 24.893]], "symbols": ["P", "P", "P", "P", "P", "P", "P", "P", "P", "P", "P", "P", "P", "P", "P", "P", "P", "P", "P", "P", "P", "P", "P", "P", "P", "P", "P", "P", "P", "P", "P", "P", "Sc", "Sc", "Sc", "Sc", "Sc", "Sc", "Sc", "Sc", "Sc", "Sc", "Sc", "Sc", "Sc", "Sc", "Sc", "Sc", "Sc", "Sc", "Sc", "Sc", "Sc", "Sc", "Sc", "Sc", "Sc", "Sc", "Sc", "Sc", "Sc", "Sc", "Sc", "Sc", "Sc", "Sc", "Sc", "Sc", "Sc", "Sc", "Sc", "Sc", "Sc", "Sc"], "positions_A": [[-12.379, -9.16, 17.406], [-10.662, -7.839, 17.596], [-10.786, -6.814, 15.624], [-12.147, -4.236, 14.684], [-9.024, -13.233, 17.552], [-7.297, -11.928, 17.427], [-7.179, -10.888, 15.022], [-8.752, -9.416, 15.279], [-8.94, -9.248, 17.471], [-7.297, -7.767, 17.622], [-7.464, -6.871, 15.5], [-9.11, -5.472, 15.833], [-5.787, -13.449, 16.97], [-4.1, -12.136, 17.577], [-3.651, -11.364, 15.503], [-5.358, -9.666, 15.197], [-5.602, -9.143, 17.469], [-4.043, -7.654, 17.893], [-4.251, -6.704, 15.904], [-5.868, -5.318, 15.602], [-5.819, -4.303, 17.636], [-4.066, -3.013, 17.379], [-4.248, -2.17, 15.271], [-5.605, -1.457, 13.319], [-2.404, -13.507, 17.826], [-0.834, -12.07, 17.161], [-1.187, -11.847, 14.9], [-2.158, -9.752, 15.287], [-2.259, -8.892, 17.437], [-0.826, -7.302, 17.044], [-1.251, -6.998, 14.722], [-2.705, -5.305, 15.208], [0.073, 0.368, 13.741], [-4.635, -4.065, 13.619], [0.478, -3.111, 13.574], [-3.814, -7.639, 13.647], [0.757, -6.38, 13.318], [-3.755, -10.498, 13.117], [1.656, -8.858, 15.107], [-0.901, -12.052, 12.355], [-2.485, -1.82, 13.24], [-6.954, -5.976, 12.797], [-1.896, -5.213, 12.606], [-6.598, -9.084, 12.82], [-1.097, -8.877, 12.882], [3.506, -7.655, 12.624], [-3.521, -12.122, 10.744], [1.643, -11.466, 10.744], [0.235, -1.638, 10.744], [-4.46, -5.569, 10.744], [0.704, -4.914, 10.744], [-3.991, -8.846, 10.744], [1.174, -8.19, 10.744], [-1.174, -10.156, 9.778], [3.991, -9.501, 9.778], [-7.278, -4.259, 9.778], [-2.113, -3.604, 9.778], [-6.808, -7.535, 9.778], [-1.643, -6.88, 9.778], [3.521, -6.225, 9.778], [-3.756, -10.484, 8.038], [1.409, -9.828, 8.038], [-3.287, -13.76, 8.038], [-4.695, -3.931, 8.038], [0.47, -3.276, 8.038], [-4.226, -7.207, 8.038], [0.939, -6.552, 8.038], [-1.409, -8.518, 7.0], [3.756, -7.863, 7.0], [-0.939, -11.794, 7.0], [-2.348, -1.966, 7.0], [-7.043, -5.897, 7.0], [-1.878, -5.242, 7.0], [-6.573, -9.173, 7.0]]}, "structure_after_dft": {"cell_A": [[-9.86, -4.587, 0.0], [6.573, -9.173, 0.0], [0.0, 0.0, 24.893]], "symbols": ["P", "P", "P", "P", "P", "P", "P", "P", "P", "P", "P", "P", "P", "P", "P", "P", "P", "P", "P", "P", "P", "P", "P", "P", "P", "P", "P", "P", "P", "P", "P", "P", "Sc", "Sc", "Sc", "Sc", "Sc", "Sc", "Sc", "Sc", "Sc", "Sc", "Sc", "Sc", "Sc", "Sc", "Sc", "Sc", "Sc", "Sc", "Sc", "Sc", "Sc", "Sc", "Sc", "Sc", "Sc", "Sc", "Sc", "Sc", "Sc", "Sc", "Sc", "Sc", "Sc", "Sc", "Sc", "Sc", "Sc", "Sc", "Sc", "Sc", "Sc", "Sc"], "positions_A": [[-11.2, -8.656, 16.83], [-9.546, -7.299, 17.388], [-9.316, -6.404, 15.343], [-11.544, -3.977, 14.592], [-8.098, -13.17, 18.069], [-6.384, -11.892, 17.606], [-6.596, -10.828, 14.8], [-8.002, -9.069, 15.014], [-7.999, -8.871, 17.266], [-6.249, -7.598, 17.77], [-5.909, -6.631, 15.717], [-7.543, -5.206, 15.46], [-4.814, -13.288, 16.881], [-2.861, -12.052, 17.184], [-2.231, -11.728, 15.103], [-4.938, -9.549, 15.444], [-4.776, -9.282, 17.648], [-2.874, -8.061, 17.864], [-3.078, -6.887, 16.069], [-4.37, -5.188, 16.198], [-4.46, -4.218, 18.182], [-2.908, -2.699, 17.64], [-3.565, -2.141, 15.595], [-5.233, 0.016, 13.112], [-1.224, -13.539, 17.558], [0.405, -12.028, 17.748], [0.872, -11.392, 15.653], [-1.912, -9.551, 14.782], [-1.192, -9.214, 16.883], [0.298, -7.568, 16.686], [-1.699, -6.806, 14.436], [-1.638, -3.754, 14.58], [0.458, 0.058, 13.538], [-4.393, -3.993, 13.94], [0.522, -3.259, 13.283], [-4.131, -7.533, 13.816], [0.769, -6.612, 14.104], [-3.964, -10.719, 13.546], [2.385, -8.834, 15.59], [-0.324, -11.262, 13.408], [-2.481, -1.628, 13.214], [-6.79, -5.871, 12.625], [-1.942, -5.185, 12.514], [-6.562, -9.167, 12.634], [-1.344, -8.522, 12.55], [3.479, -7.744, 12.659], [-3.521, -12.122, 10.739], [1.643, -11.466, 10.739], [0.235, -1.638, 10.739], [-4.46, -5.569, 10.739], [0.704, -4.914, 10.739], [-3.991, -8.846, 10.739], [1.174, -8.19, 10.739], [-1.174, -10.156, 9.739], [3.991, -9.501, 9.739], [-7.278, -4.259, 9.739], [-2.113, -3.604, 9.739], [-6.808, -7.535, 9.739], [-1.643, -6.88, 9.739], [3.521, -6.225, 9.739], [-3.756, -10.484, 8.007], [1.409, -9.828, 8.007], [-3.287, -13.76, 8.007], [-4.695, -3.931, 8.007], [0.47, -3.276, 8.007], [-4.226, -7.207, 8.007], [0.939, -6.552, 8.007], [-1.409, -8.518, 7.013], [3.756, -7.863, 7.013], [-0.939, -11.794, 7.013], [-2.348, -1.966, 7.013], [-7.043, -5.897, 7.013], [-1.878, -5.242, 7.013], [-6.573, -9.173, 7.013]]}}, {"contact_thickness": "8 planes", "contact_strains": [0.0114, -0.0075], "area_A2": 120.59, "weight": 0.5, "values": {"electron_barrier_eV": 1.117, "hole_barrier_eV": 0.4, "work_function_of_slab_underside_eV": 3.688, "vacuum_level_change_on_adding_sheet_eV": 1.213, "rigid_work_of_separation_J_per_m2": 4.721, "spacing_between_outer_planes_A": 1.619}, "largest_force_eV_per_A": 0.013, "structure_from_learned_potential": {"cell_A": [[-9.86, -4.587, 0.0], [6.573, -9.173, 0.0], [0.0, 0.0, 28.075]], "symbols": ["P", "P", "P", "P", "P", "P", "P", "P", "P", "P", "P", "P", "P", "P", "P", "P", "P", "P", "P", "P", "P", "P", "P", "P", "P", "P", "P", "P", "P", "P", "P", "P", "Sc", "Sc", "Sc", "Sc", "Sc", "Sc", "Sc", "Sc", "Sc", "Sc", "Sc", "Sc", "Sc", "Sc", "Sc", "Sc", "Sc", "Sc", "Sc", "Sc", "Sc", "Sc", "Sc", "Sc", "Sc", "Sc", "Sc", "Sc", "Sc", "Sc", "Sc", "Sc", "Sc", "Sc", "Sc", "Sc", "Sc", "Sc", "Sc", "Sc", "Sc", "Sc", "Sc", "Sc", "Sc", "Sc", "Sc", "Sc", "Sc", "Sc", "Sc", "Sc", "Sc", "Sc", "Sc", "Sc"], "positions_A": [[-9.208, -12.85, 20.213], [-7.333, -11.751, 20.18], [-6.983, -10.734, 18.084], [-8.775, -9.416, 18.221], [-5.748, -18.007, 20.252], [-4.082, -16.616, 20.347], [-4.134, -15.741, 18.275], [-6.506, -13.979, 17.827], [-6.137, -13.551, 20.025], [-4.334, -12.313, 19.971], [-4.713, -11.778, 17.912], [-5.279, -9.283, 18.116], [-2.409, -18.123, 20.373], [-0.643, -16.772, 20.425], [-0.588, -16.211, 18.2], [-2.249, -14.751, 18.36], [-2.459, -13.452, 20.277], [-0.972, -11.842, 19.802], [-0.893, -11.8, 17.567], [-2.209, -8.697, 18.356], [-2.31, -8.494, 20.686], [-0.839, -7.008, 21.075], [-1.479, -6.7, 17.655], [-2.75, -4.936, 18.036], [1.077, -18.144, 20.44], [2.433, -16.498, 20.913], [2.37, -15.565, 18.866], [0.689, -14.355, 18.394], [0.638, -13.242, 20.395], [2.449, -11.939, 20.207], [2.664, -11.41, 18.033], [-0.009, -8.779, 18.183], [-0.032, 0.21, 16.428], [-4.791, -3.902, 16.396], [0.476, -3.196, 16.431], [-4.106, -7.391, 16.574], [0.81, -6.712, 16.582], [-3.285, -10.347, 16.597], [1.189, -10.019, 16.464], [-0.967, -11.831, 15.193], [-2.325, -1.961, 15.806], [-7.143, -5.783, 15.683], [-1.954, -5.263, 15.423], [-6.615, -9.089, 15.68], [-1.367, -8.439, 15.391], [3.66, -7.802, 15.781], [-3.521, -12.122, 13.663], [1.643, -11.466, 13.663], [0.235, -1.638, 13.663], [-4.46, -5.569, 13.663], [0.704, -4.914, 13.663], [-3.991, -8.846, 13.663], [1.174, -8.19, 13.663], [-1.174, -10.156, 12.708], [3.991, -9.501, 12.708], [-7.278, -4.259, 12.708], [-2.113, -3.604, 12.708], [-6.808, -7.535, 12.708], [-1.643, -6.88, 12.708], [3.521, -6.225, 12.708], [-3.756, -10.484, 10.784], [1.409, -9.828, 10.784], [-3.287, -13.76, 10.784], [-4.695, -3.931, 10.784], [0.47, -3.276, 10.784], [-4.226, -7.207, 10.784], [0.939, -6.552, 10.784], [-1.409, -8.518, 9.772], [3.756, -7.863, 9.772], [-0.939, -11.794, 9.772], [-2.348, -1.966, 9.772], [-7.043, -5.897, 9.772], [-1.878, -5.242, 9.772], [-6.573, -9.173, 9.772], [-3.991, -8.846, 8.049], [1.174, -8.19, 8.049], [-3.521, -12.122, 8.049], [1.643, -11.466, 8.049], [0.235, -1.638, 8.049], [-4.46, -5.569, 8.049], [0.704, -4.914, 8.049], [-1.643, -6.88, 7.0], [3.521, -6.225, 7.0], [-1.174, -10.156, 7.0], [3.991, -9.501, 7.0], [-7.278, -4.259, 7.0], [-2.113, -3.604, 7.0], [-6.808, -7.535, 7.0]]}, "structure_after_dft": {"cell_A": [[-9.86, -4.587, 0.0], [6.573, -9.173, 0.0], [0.0, 0.0, 28.075]], "symbols": ["P", "P", "P", "P", "P", "P", "P", "P", "P", "P", "P", "P", "P", "P", "P", "P", "P", "P", "P", "P", "P", "P", "P", "P", "P", "P", "P", "P", "P", "P", "P", "P", "Sc", "Sc", "Sc", "Sc", "Sc", "Sc", "Sc", "Sc", "Sc", "Sc", "Sc", "Sc", "Sc", "Sc", "Sc", "Sc", "Sc", "Sc", "Sc", "Sc", "Sc", "Sc", "Sc", "Sc", "Sc", "Sc", "Sc", "Sc", "Sc", "Sc", "Sc", "Sc", "Sc", "Sc", "Sc", "Sc", "Sc", "Sc", "Sc", "Sc", "Sc", "Sc", "Sc", "Sc", "Sc", "Sc", "Sc", "Sc", "Sc", "Sc", "Sc", "Sc", "Sc", "Sc", "Sc", "Sc"], "positions_A": [[-9.246, -13.058, 20.716], [-7.345, -12.077, 20.93], [-6.799, -10.716, 17.918], [-8.697, -9.562, 18.262], [-5.847, -18.281, 19.882], [-4.097, -16.846, 20.343], [-4.001, -15.903, 18.356], [-6.62, -14.063, 17.975], [-6.104, -13.681, 20.189], [-4.443, -12.199, 19.959], [-4.422, -12.278, 17.783], [-5.289, -9.117, 18.087], [-2.414, -18.323, 20.403], [-0.834, -16.778, 20.561], [-0.927, -15.879, 18.473], [-2.488, -14.421, 18.642], [-2.562, -13.267, 20.507], [-1.004, -11.805, 19.743], [-0.952, -11.958, 17.494], [-1.873, -8.563, 18.331], [-2.393, -8.637, 20.671], [-0.966, -7.241, 21.47], [-1.626, -6.629, 17.361], [-2.799, -4.097, 17.64], [0.885, -18.176, 20.319], [2.314, -16.641, 20.97], [2.471, -15.599, 19.072], [0.756, -14.464, 18.575], [0.565, -13.246, 20.449], [2.476, -12.091, 20.368], [2.443, -11.505, 18.176], [0.277, -8.602, 18.509], [0.399, 0.172, 16.321], [-5.116, -3.902, 16.431], [0.678, -3.27, 16.472], [-4.145, -7.204, 16.639], [0.856, -6.729, 16.555], [-3.186, -10.378, 16.789], [0.992, -10.036, 16.618], [-0.938, -11.74, 15.071], [-2.236, -1.977, 16.161], [-6.969, -6.033, 15.345], [-2.004, -5.11, 15.399], [-6.444, -9.324, 15.558], [-1.472, -8.328, 15.315], [3.742, -7.981, 15.873], [-3.521, -12.122, 13.658], [1.643, -11.466, 13.658], [0.235, -1.638, 13.658], [-4.46, -5.569, 13.658], [0.704, -4.914, 13.658], [-3.991, -8.846, 13.658], [1.174, -8.19, 13.658], [-1.174, -10.156, 12.633], [3.991, -9.501, 12.633], [-7.278, -4.259, 12.633], [-2.113, -3.604, 12.633], [-6.808, -7.535, 12.633], [-1.643, -6.88, 12.633], [3.521, -6.225, 12.633], [-3.756, -10.484, 10.753], [1.409, -9.828, 10.753], [-3.287, -13.76, 10.753], [-4.695, -3.931, 10.753], [0.47, -3.276, 10.753], [-4.226, -7.207, 10.753], [0.939, -6.552, 10.753], [-1.409, -8.518, 9.716], [3.756, -7.863, 9.716], [-0.939, -11.794, 9.716], [-2.348, -1.966, 9.716], [-7.043, -5.897, 9.716], [-1.878, -5.242, 9.716], [-6.573, -9.173, 9.716], [-3.991, -8.846, 7.994], [1.174, -8.19, 7.994], [-3.521, -12.122, 7.994], [1.643, -11.466, 7.994], [0.235, -1.638, 7.994], [-4.46, -5.569, 7.994], [0.704, -4.914, 7.994], [-1.643, -6.88, 6.983], [3.521, -6.225, 6.983], [-1.174, -10.156, 6.983], [3.991, -9.501, 6.983], [-7.278, -4.259, 6.983], [-2.113, -3.604, 6.983], [-6.808, -7.535, 6.983]]}}], "notes_on_the_results": {"notes": ["in the first cell, the contact's top atoms have rearranged, by up to 2.02 Å over the learned potential's relaxation and DFT's, while the slab's underside was held flat, so the barriers and the step in the vacuum level include any change that this makes in the contact", "in the first cell, the atoms of the sheet's lowest plane lie from −0.86 to 2.22 Å over the contact's top plane, and the barriers are means over places that differ by up to 0.84 eV", "in the second cell, the contact's top atoms have rearranged, by up to 0.64 Å over the learned potential's relaxation and DFT's, while the slab's underside was held flat, so the barriers and the step in the vacuum level include any change that this makes in the contact", "in the second cell, the atoms of the sheet's lowest plane lie from 0.81 to 2.53 Å over the contact's top plane, and the barriers are means over places that differ by up to 0.62 eV", "a bond in the sheet has changed by over 10%, so the barriers only say where the free sheet's edges would lie"]}, "run_times": ["starting structure from the learned potential PET-MAD, 2 runs (74 to 88 atoms): 95 to 108 s each on 16 vCPUs (AMD EPYC).", "r²SCAN+rVV10 relaxation in our DFT code, 5 runs (74 to 88 atoms): 1,282 to 2,753 s each on 16 vCPUs (AMD EPYC).", "r²SCAN+rVV10 single point in our DFT code, 2 runs (74 to 88 atoms): 92 to 100 s each on 60 vCPUs (AMD EPYC, Intel Xeon).", "r²SCAN+rVV10 single points on the whole and its two parts in our DFT code, 2 runs (74 to 88 atoms): 287 to 307 s each on 16 vCPUs (AMD EPYC, Intel Xeon)."]}